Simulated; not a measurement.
{"material": "AlN with Be on 4.17% of the cation sites and O on 4.17% of the anion sites, stress-free", "series": ["AlN with 2 X on cation sites and 2 O on anion sites, in a cell of 48 formula units, stress-free: the element X changes", "AlN with n Be on cation sites and n O on anion sites, in a cell of 48 formula units, stress-free: the number n changes", "Wurtzites with 2 Be on cation sites and 2 O on anion sites, in a cell of 48 formula units, stress-free: the host changes"], "method": "Plane-wave PAW DFT in our DFT code, with static nuclei, in a neutral periodic cell of 48 formula units, Al46Be2N46O2. Structures were searched with the learned potential PET-MAD, which also proposed the steps, and relaxed on r²SCAN+rVV10's forces at the k-point (¼, ¼, ¼). Values in r²SCAN, PBEsol and LDA are each relaxed again in that functional, on its own lattice, and HSE06's are single points on the r²SCAN+rVV10 structures. Energies, gaps and charges are taken on four k-points that include Γ, after a search for lower electronic states, which also tries spin in the main method, and in the others if the gap is narrow. A gap is between the last filled and the first empty level there, a defect's included. The smooth cutoff is centred at 570 eV, or 510 eV in HSE06. The cell's size and c/a are free, and it keeps its hexagonal or cubic shape. The cations are in one fixed quasi-random arrangement. Coordinations are Hoppe's effective ones, with their weighted bond lengths. PET-MAD tried each compensating vacancy or guest anion on each site in turn, separately in each stress-free phase. The layered structure is the wurtzite's own cell, relaxed with each column's mean buckling held at zero, so it needn't be a minimum. Rock salt and zinc blende have a quasi-random arrangement of their own. Two cells' levels are lined up by the mean electrostatic potential at their N atoms. There is no vibrational, surface or interface energy.", "known_errors": ["The checks against measurements give mean differences, for r²SCAN+rVV10 unless another method is named. Our marks were set beforehand. A value's is in brackets, and changes between compositions or stresses have to be within 50% of their size, with 80% going the right way.", "The lattice constant a, against AlScN and GaScN films: 0.8% off on 13 values (mark 1%); the changes are 31% off; 9 of 9 go the right way. This met our marks.", "The ratio c/a, against AlScN, AlBN, GaScN and ZnMgO films: 0.9% off on 20 values (mark 1.5%); the changes are 33% off; 12 of 12 go the right way. This met our marks.", "The HSE06 gap, against AlScN, AlBN, AlYN and ZnMgO films: 12% off on 13 values (mark 10%); the changes are 39% off; 7 of 8 go the right way. This missed our marks.", "The dopant's share past which rock salt is lower than wurtzite, against where it first appears in films: 33% off on 4 values (mark 25%). This missed our marks. It's 49% against 35 to 40% in AlScN, 37% against 58% in ZnMgO, and 19% against 30% in AlCrN.", "Other dopants weren't checked, nor the effects of vacancies or strain.", "VASP's r²SCAN+rVV10 differs by 1% on 7 energies (of 339 meV per formula unit on average).", "In undoped crystals, on 33 energies (of 350 meV per formula unit on average), the differences from the RPA are 3% for r²SCAN+rVV10, 5% for r²SCAN, 9% for PBEsol, 6% for LDA and 4% for HSE06.", "A doped cell's stress-free phases are searched twice, the second time harder. So a lower form may remain.", "Another quasi-random arrangement of the dopants changed 36 energies between phases by 5% on average, and 27 meV per formula unit at most."], "energy_over_the_wurtzite_phase_meV_per_formula_unit": {"layered hexagonal (held flat)": {"r²SCAN+rVV10": 222.9, "r²SCAN": 232.8, "PBEsol": 189.6, "LDA": 186.4, "HSE06": 221.9, "methods_agree_on_the_sign": "yes"}, "rock salt": {"r²SCAN+rVV10": 309.1, "r²SCAN": 349.7, "PBEsol": 218.0, "LDA": 203.1, "HSE06": 300.7, "methods_agree_on_the_sign": "yes"}, "zinc blende": {"r²SCAN+rVV10": 48.1, "r²SCAN": 48.5, "PBEsol": 44.6, "LDA": 45.1, "HSE06": 52.5, "methods_agree_on_the_sign": "yes"}}, "lowest_of_these": {"r²SCAN+rVV10": "wurtzite", "r²SCAN": "wurtzite", "PBEsol": "wurtzite", "LDA": "wurtzite", "HSE06": "wurtzite"}, "changes": {"from": "AlN, stress-free", "the layered hexagonal (held flat) phase's energy over the wurtzite phase's, in meV per formula unit": {"r²SCAN+rVV10": 5.5, "r²SCAN": 5.4, "PBEsol": 4.9, "LDA": 5.2, "HSE06": 6.0, "methods_agree_on_the_sign": "yes"}, "the rock salt phase's energy over the wurtzite phase's, in meV per formula unit": {"r²SCAN+rVV10": 8.2, "r²SCAN": 7.5, "PBEsol": 9.3, "LDA": 9.1, "HSE06": 10.3, "methods_agree_on_the_sign": "yes"}, "the zinc blende phase's energy over the wurtzite phase's, in meV per formula unit": {"r²SCAN+rVV10": 0.2, "r²SCAN": 0.2, "PBEsol": 0.1, "LDA": 0.0, "HSE06": 0.2, "methods_agree_on_the_sign": "too close to tell"}, "the wurtzite phase's gap, in eV": {"r²SCAN+rVV10": -0.06, "r²SCAN": -0.06, "PBEsol": -0.06, "LDA": -0.08, "HSE06": -0.06, "methods_agree_on_the_sign": "yes"}, "the wurtzite phase's last filled and first empty levels, in eV": {"HSE06": [-0.01, -0.07]}}, "phases": {"wurtzite": {"search": "PET-MAD relaxed 171 starts, of which 171 kept this phase, and r²SCAN+rVV10 refined 8.", "r²SCAN+rVV10": {"a_A": 3.097, "c_A": 4.95, "c_over_a": 1.598, "mean_u": 0.3806, "least_and_most_buckling_of_a_column_A": [0.58, 0.68], "volume_per_cation_site_A3": 20.56, "by_element": {"Al": {"coordination": 4.0, "bond_A": 1.884, "bader_charge_e": 2.5}, "Be": {"coordination": 3.0, "bond_A": 1.717, "bader_charge_e": 1.73}, "N": {"coordination": 4.0, "bond_A": 1.878, "bader_charge_e": -2.5}, "O": {"coordination": 3.1, "bond_A": 1.852, "bader_charge_e": -1.77}}}, "r²SCAN": {"a_A": 3.101, "c_A": 4.956}, "PBEsol": {"a_A": 3.106, "c_A": 4.96}, "LDA": {"a_A": 3.082, "c_A": 4.921}, "gap_eV": {"r²SCAN+rVV10": 4.83, "r²SCAN": 4.84, "PBEsol": 4.05, "LDA": 4.34, "HSE06": 5.57}, "lowest_sites_found": [{"what": "O", "bonded_sites": ["Al", "Al", "Al", "Be"], "nearest_dopant_A": 1.9}, {"what": "O", "bonded_sites": ["Al", "Al", "Al", "Be"], "nearest_dopant_A": 1.9}]}, "layered hexagonal (held flat)": {"r²SCAN+rVV10": {"a_A": 3.282, "c_A": 4.123, "c_over_a": 1.256, "mean_u": 0.5, "least_and_most_buckling_of_a_column_A": [0.0, 0.0], "volume_per_cation_site_A3": 19.22, "by_element": {"Al": {"coordination": 4.7, "bond_A": 1.94, "bader_charge_e": 2.53}, "Be": {"coordination": 3.0, "bond_A": 1.792, "bader_charge_e": 1.75}, "N": {"coordination": 4.7, "bond_A": 1.935, "bader_charge_e": -2.53}, "O": {"coordination": 4.0, "bond_A": 1.959, "bader_charge_e": -1.79}}}, "r²SCAN": {"a_A": 3.285, "c_A": 4.129}, "PBEsol": {"a_A": 3.293, "c_A": 4.131}, "LDA": {"a_A": 3.268, "c_A": 4.09}, "gap_eV": {"r²SCAN+rVV10": 4.01, "r²SCAN": 4.03, "PBEsol": 3.31, "LDA": 3.59, "HSE06": 4.76}, "last_filled_and_first_empty_levels'_shifts_from_the_wurtzite_phase_eV": {"HSE06": [1.15, 0.33]}}, "rock salt": {"search": "PET-MAD relaxed 171 starts, of which 171 kept this phase, and r²SCAN+rVV10 refined 18.", "r²SCAN+rVV10": {"a_A": 4.027, "volume_per_cation_site_A3": 16.33, "by_element": {"Al": {"coordination": 6.0, "bond_A": 2.012, "bader_charge_e": 2.55}, "Be": {"coordination": 3.3, "bond_A": 1.818, "bader_charge_e": 1.75}, "N": {"coordination": 5.9, "bond_A": 2.006, "bader_charge_e": -2.54}, "O": {"coordination": 5.2, "bond_A": 2.031, "bader_charge_e": -1.79}}}, "r²SCAN": {"a_A": 4.032}, "PBEsol": {"a_A": 4.038}, "LDA": {"a_A": 4.003}, "gap_eV": {"r²SCAN+rVV10": 5.53, "r²SCAN": 5.52, "PBEsol": 4.54, "LDA": 4.69, "HSE06": 6.12}, "last_filled_and_first_empty_levels'_shifts_from_the_wurtzite_phase_eV": {"HSE06": [0.86, 1.4]}, "lowest_sites_found": [{"what": "O", "bonded_sites": ["Al", "Al", "Al", "Al", "Al", "Be"], "nearest_dopant_A": 2.0}, {"what": "O", "bonded_sites": ["Al", "Al", "Al", "Al", "Al", "Be"], "nearest_dopant_A": 2.0}]}, "zinc blende": {"search": "PET-MAD relaxed 171 starts, of which 171 kept this phase, and r²SCAN+rVV10 refined 9.", "r²SCAN+rVV10": {"a_A": 4.352, "volume_per_cation_site_A3": 20.61, "by_element": {"Al": {"coordination": 4.0, "bond_A": 1.885, "bader_charge_e": 2.5}, "Be": {"coordination": 3.0, "bond_A": 1.726, "bader_charge_e": 1.73}, "N": {"coordination": 4.0, "bond_A": 1.879, "bader_charge_e": -2.49}, "O": {"coordination": 3.1, "bond_A": 1.862, "bader_charge_e": -1.76}}}, "r²SCAN": {"a_A": 4.357}, "PBEsol": {"a_A": 4.363}, "LDA": {"a_A": 4.328}, "gap_eV": {"r²SCAN+rVV10": 3.81, "r²SCAN": 3.85, "PBEsol": 3.11, "LDA": 3.15, "HSE06": 4.47}, "last_filled_and_first_empty_levels'_shifts_from_the_wurtzite_phase_eV": {"HSE06": [-0.15, -1.26]}, "lowest_sites_found": [{"what": "O", "bonded_sites": ["Al", "Al", "Al", "Be"], "nearest_dopant_A": 1.9}, {"what": "O", "bonded_sites": ["Al", "Al", "Al", "Be"], "nearest_dopant_A": 1.9}]}}, "r²SCAN+rVV10_structure_of_the_wurtzite_phase": {"cell_A": [[9.292, 0.0, 0.0], [0.0, 10.729, 0.0], [0.0, 0.0, 9.9]], "fractional_positions": {"Al": "0.0027 0.0006 0.9992; 0.1683 0.2497 0.9998; 0.0006 0.1679 0.2498; 0.1670 0.4163 0.2496; 0.0027 0.9998 0.4993; 0.1674 0.2489 0.4996; 0.0001 0.1671 0.7496; 0.1672 0.4168 0.7496; 0.0007 0.5000 0.9992; 0.1696 0.7514 0.9994; 0.0052 0.6669 0.2493; 0.1723 0.9186 0.2542; 0.0006 0.5005 0.4993; 0.1697 0.7540 0.5000; 0.0010 0.6671 0.7491; 0.1686 0.9177 0.7470; 0.3355 0.9998 0.9998; 0.5002 0.2500 0.9998; 0.3347 0.1636 0.2542; 0.5006 0.4166 0.2499; 0.4973 0.2463 0.5003; 0.3336 0.1655 0.7475; 0.5010 0.4168 0.7498; 0.3344 0.5002 0.9997; 0.5038 0.7490 0.0034; 0.3362 0.6664 0.2492; 0.5047 0.9123 0.2478; 0.3339 0.4998 0.4997; 0.5032 0.7471 0.4967; 0.3349 0.6674 0.7492; 0.4972 0.9177 0.7468; 0.6674 0.9997 0.9986; 0.8337 0.2509 0.9998; 0.6674 0.1667 0.2490; 0.8309 0.4204 0.2502; 0.6703 0.9995 0.4987; 0.8329 0.2500 0.4995; 0.6665 0.1665 0.7493; 0.8327 0.4175 0.7497; 0.6669 0.5025 0.0040; 0.8355 0.7503 0.9972; 0.8376 0.9184 0.2487; 0.6664 0.4998 0.4974; 0.8320 0.7475 0.4966; 0.6673 0.6672 0.7490; 0.8337 0.9162 0.7488", "Be": "0.3052 0.0147 0.5130; 0.6386 0.6509 0.2628", "N": "0.0038 0.0004 0.1910; 0.1686 0.2492 0.1914; 0.9991 0.1667 0.4408; 0.1670 0.4166 0.4407; 0.9995 0.0002 0.6906; 0.1665 0.2504 0.6909; 0.0005 0.1672 0.9410; 0.1674 0.4168 0.9410; 0.9997 0.5018 0.1905; 0.1698 0.7518 0.1912; 0.0017 0.6684 0.4387; 0.1736 0.9213 0.4446; 0.0003 0.5005 0.6907; 0.1675 0.7500 0.6910; 0.0018 0.6674 0.9415; 0.1686 0.9174 0.9393; 0.3393 0.9978 0.1913; 0.5002 0.2491 0.1915; 0.3317 0.1599 0.4447; 0.4993 0.4143 0.4412; 0.3329 0.0007 0.6838; 0.5006 0.2501 0.6913; 0.3343 0.1661 0.9398; 0.5015 0.4172 0.9416; 0.3331 0.4998 0.1908; 0.5076 0.7455 0.1949; 0.3347 0.6678 0.4404; 0.3340 0.5005 0.6910; 0.5013 0.7512 0.6870; 0.3363 0.6672 0.9410; 0.5013 0.9156 0.9397; 0.6698 0.9980 0.1906; 0.8334 0.2517 0.1911; 0.6659 0.1644 0.4401; 0.8339 0.4166 0.4411; 0.6663 0.9990 0.6883; 0.8329 0.2503 0.6909; 0.6674 0.1662 0.9407; 0.8329 0.4178 0.9415; 0.6650 0.5062 0.1946; 0.6669 0.6651 0.4334; 0.8355 0.9147 0.4381; 0.6666 0.5009 0.6896; 0.8339 0.7497 0.6888; 0.6697 0.6679 0.9407; 0.8348 0.9166 0.9411", "O": "0.5167 0.9089 0.4346; 0.8509 0.7577 0.1840"}}, "run_times": ["one phase's search with PET-MAD, and its r²SCAN+rVV10 relaxations in our DFT code, 6 runs (96 atoms): 724 to 4,122 s each on 8 vCPUs (Intel Xeon).", "one route's r²SCAN+rVV10 relaxations and elastic bands in our DFT code, with starts and steps from PET-MAD (96 atoms): 675 s on 8 vCPUs (Intel Xeon).", "r²SCAN+rVV10 single points in our DFT code, with a search for lower electronic states and Bader charges (96 atoms): 559 s on 8 vCPUs (Intel Xeon).", "the phases, bands and saddle relaxed again in r²SCAN, in our DFT code, with steps from PET-MAD (96 atoms): 312 s on 8 vCPUs (Intel Xeon).", "r²SCAN single points in our DFT code, with a search for lower electronic states (96 atoms): 73 s on 8 vCPUs (AMD EPYC).", "the phases, bands and saddle relaxed again in PBEsol, in our DFT code, with steps from PET-MAD (96 atoms): 489 s on 8 vCPUs (Intel Xeon).", "PBEsol single points in our DFT code, with a search for lower electronic states (96 atoms): 218 s on 8 vCPUs (Intel Xeon).", "the phases, bands and saddle relaxed again in LDA, in our DFT code, with steps from PET-MAD (96 atoms): 490 s on 8 vCPUs (Intel Xeon).", "LDA single points in our DFT code, with a search for lower electronic states (96 atoms): 85 s on 8 vCPUs (Intel Xeon).", "HSE06 single points in our DFT code, with a search for lower electronic states (96 atoms): 29 s on one H100."]}